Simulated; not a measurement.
{"formula": "Ba2MgMoO6", "space_group": "Fm-3m", "property": "band gap under pressure", "method": {"name": "r²SCAN, from cells of slightly less and more volume with the shape and atoms relaxed, at 0 K", "program": "dft", "known_error": "In our tests of r²SCAN on nine mostly stiff crystals without moments, the gap's dE/d ln V was on average 1.0 eV from the measured one and its dE/dP 7 meV per GPa, though a soft crystal's error per GPa can be many times that."}, "notes": ["The remaining notes are on the crystal's structure and ground state.", "The gap in r²SCAN is typically 20 to 30% too narrow, by our tests."], "values": {"gap_slope_with_pressure_meV_per_GPa": 8.6, "gap_slope_with_log_volume_eV": -1.15, "least_direct_gap_slope_with_log_volume_eV": -1.19, "hydrostatic_bulk_modulus_GPa": 134}, "structure": {"cell": {"a": 8.098}, "sites": [["Ba", "8c", 0.25, 0.25, 0.25], ["Mg", "4a", 0, 0, 0], ["Mo", "4b", 0.5, 0.5, 0.5], ["O", "24e", 0.2618, 0, 0]], "relaxed_in": "r²SCAN", "starting_structure": "a calculated one from the Materials Cloud three-dimensional crystals database, as copied in the data set Massive Atomic Diversity"}, "ground_state": {"method": "r²SCAN", "program": "dft", "energy_above_hull_meV_per_atom": 0, "band_gap_eV": 2.5, "magnetic_order": "none"}, "notes_on_the_results": {"notes": ["With 2% less and more volume (steps of 0.02 in ln V), and the shape and atoms relaxed, the pressure changes by +2.82 and −2.55 GPa, which is a bulk modulus of 134 GPa.", "The r²SCAN gap changes by +24 meV when squeezed and by −22 meV when stretched, so dE/d ln V is −1.15 eV and dE/dP is 8.6 meV per GPa.", "The least direct gap changes by +24 meV when squeezed and by −23 meV when stretched, so its dE/d ln V is −1.19 eV and its dE/dP is 8.9 meV per GPa."]}, "run_times": {"this_property": ["r²SCAN relaxation in a fixed cell, 3 runs (10 atoms, 7×7×7 k-mesh): from 17 s (2 steps) to 19 s (3 steps) on 4 vCPUs (AMD EPYC), summing to 54 s.", "r²SCAN single point with band energies, 3 runs (10 atoms, 4×4×4 k-mesh, bands at 23 k-points): 5 to 7 s each on 4 vCPUs (AMD EPYC), summing to 17 s.", "Together these used 4.7 vCPU-minutes."]}}